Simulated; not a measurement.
{"formula": "Ce3Th3O11", "space_group": "Pm", "property": "relaxed structure and formation energy", "method": {"name": "r²SCAN+U (U = 1 eV on Ce)", "program": "dft", "known_error": "On oxides and halides of Ce and uranium in our tests, it missed measured formation enthalpies by 0.04 eV per atom on average."}, "notes": ["A learned potential took the relaxation's first steps, and DFT finished it. No distortion of lower symmetry was looked for, except any that an order of spins or orbitals brings, so the crystal may be unstable against one.", "The values with spin–orbit coupling rest on a further run, with no atom moved and the spins started along c. All the others leave it out.", "The hull is built from a list of measured and predicted phases of these elements, in the same method. Most of those were relaxed by a learned potential and then loosely by DFT, which in a few left the potential's cell as it was.", "The energies of the metals with a U, and of O₂, F₂ and Cl₂, each have a shift that is fitted to measured formation enthalpies.", "The states at the Fermi level are averaged over about 0.1 eV.", "A label such as Ce1 counts that element's sites, in the structure's order.", "The formation energy is relative to Ce's fitted energy, fcc Th and O₂'s fitted energy.", "Our list of phases has no other structure of this formula, so none was compared.", "The relaxed crystal is itself among the listed phases, one from the Materials Project.", "Thorium has no stable isotope, so this crystal is radioactive.", "The electrons with a U may settle in several states, and this is the lowest that a search found in this cell. The moment on Ce is the spin alone, without the orbital moment, which opposes the spin and is usually larger.", "The formation energy isn't corrected for spin–orbit coupling.", "r²SCAN+U can choose the wrong magnetic order, or give one to a crystal that really has none."], "caution": "Some of these results are doubtful; see the notes after them.", "values": {"formation_energy_eV_per_atom": -4.041, "energy_above_hull_meV_per_atom": 27, "band_gap_eV": 0.0, "states_at_fermi_level_per_eV_per_atom": 0.59, "unenhanced_sommerfeld_coefficient_mJ_per_K2_per_mol_of_atoms": 1.4, "density_g_per_cm3": 8.25, "volume_Å3_per_atom": 15.31, "magnetic_order": "ferromagnetic", "kind_of_order_is_decided_in_this_method": false, "net_moment_μB_per_formula_unit": 2.0, "band_gap_with_spin_orbit_eV": 0.0, "states_at_fermi_level_with_spin_orbit_per_eV_per_atom": 0.59, "dimensions_of_bonding": 3, "is_polar": true, "nearest_neighbours_Å": {"Ce–O": 2.26, "Th–O": 2.37}, "neighbours": {"Ce1 and Ce2": "7 O at 2.34 to 2.49 Å", "Ce3": "6 O at 2.26 to 2.38 Å", "Th1 and Th2": "8 O at 2.38 to 2.56 Å [ThO₈ cube]", "Th3": "8 O at 2.37 to 2.68 Å [ThO₈ cube]", "O1, O3, O5 and O9": "1 Ce at 2.34 to 2.43 Å and 3 Th at 2.40 to 2.44 Å", "O2 and O6": "2 Ce at 2.36 to 2.41 Å and 2 Th at 2.38 to 2.46 Å", "O4": "3 Ce (2 at 2.26 and 1 at 2.43 Å) and 1 Th at 2.51 Å", "O7 and O8": "3 Ce at 2.30 to 2.49 Å and 1 Th at 2.56 to 2.68 Å", "O10": "3 Ce (1 at 2.32 and 2 at 2.37 Å) and 1 Th at 2.37 Å", "O11": "4 Th (2 at 2.40, 1 at 2.45 and 1 at 2.46 Å)"}, "shortest_distances_of_other_pairs_Å": {"Ce–Ce": 3.76, "Ce–Th": 3.84, "Th–Th": 3.93}, "lowest_mixture_of_other_formulas": [{"formula": "ThO2", "space_group": "Fm-3m", "share_of_atoms": 0.529, "formation_energy_eV_per_atom": -4.293, "structure_is_from": "the Materials Project"}, {"formula": "Ce7O12", "space_group": "R-3", "share_of_atoms": 0.372, "formation_energy_eV_per_atom": -3.819, "structure_is_from": "the Materials Project"}, {"formula": "Ce2O3", "space_group": "Ia-3", "share_of_atoms": 0.098, "formation_energy_eV_per_atom": -3.795, "structure_is_from": "the Materials Project"}], "energy_above_that_mixture_meV_per_atom": 27}, "structure": {"cell": {"a": 6.854, "b": 3.927, "c": 9.67, "beta": 89.99}, "sites": [["Ce", "1a", 0, 0, 0], ["Ce", "1a", 0.3459, 0, 0.6541], ["Ce", "1b", 0.5314, 0.5, 0.0076], ["Th", "1a", 0.6835, 0, 0.3369], ["Th", "1b", 0.1838, 0.5, 0.3281], ["Th", "1b", 0.8557, 0.5, 0.6712], ["O", "1a", 0.0124, 0, 0.2458], ["O", "1a", 0.0332, 0, 0.7575], ["O", "1a", 0.3502, 0, 0.4116], ["O", "1a", 0.6633, 0, 0.0774], ["O", "1a", 0.6892, 0, 0.5892], ["O", "1b", 0.176, 0.5, 0.5738], ["O", "1b", 0.2047, 0.5, 0.0643], ["O", "1b", 0.4907, 0.5, 0.771], ["O", "1b", 0.52, 0.5, 0.2539], ["O", "1b", 0.8448, 0.5, 0.9166], ["O", "1b", 0.8489, 0.5, 0.4172]], "relaxed_in": "r²SCAN+U (U = 1 eV on Ce)", "before_relaxation": {"source": "a calculated one from the Materials Project", "space_group": "Pm", "cell": {"a": 6.874, "b": 3.933, "c": 9.676, "beta": 90.04}, "sites": [["Ce", "1a", 0, 0, 0], ["Ce", "1a", 0.3457, 0, 0.6557], ["Ce", "1b", 0.5283, 0.5, 0.0061], ["Th", "1a", 0.6823, 0, 0.3354], ["Th", "1b", 0.1833, 0.5, 0.3283], ["Th", "1b", 0.8537, 0.5, 0.6725], ["O", "1a", 0.0126, 0, 0.2451], ["O", "1a", 0.0319, 0, 0.7583], ["O", "1a", 0.3485, 0, 0.4129], ["O", "1a", 0.6667, 0, 0.078], ["O", "1a", 0.6868, 0, 0.5889], ["O", "1b", 0.1776, 0.5, 0.5758], ["O", "1b", 0.2015, 0.5, 0.0655], ["O", "1b", 0.4958, 0.5, 0.7676], ["O", "1b", 0.5186, 0.5, 0.2546], ["O", "1b", 0.847, 0.5, 0.9177], ["O", "1b", 0.8494, 0.5, 0.4174]]}}, "notes_on_the_results": {"notes": ["One compound that might be among its lowest competing phases, Ce₁₆O₂₇ (from the Materials Project, space group P1, with 86 atoms in its primitive cell), went uncalculated, so the energy above the hull may be too low.", "Through its 7 O, Ce1 shares edges with 4 Ce and 5 Th, and corners with 3 Ce. Through its 7 O, Ce2 shares edges with 2 Ce and 7 Th, and corners with 3 Ce. Through its 6 O, Ce3 shares edges with 2 Ce and 4 Th, and corners with 6 Ce (Ce–O–Ce 119 to 120°). Through its 8 O, Th1 shares edges with 4 Ce and 8 Th. Through its 8 O, Th2 shares edges with 5 Ce and 7 Th. Through its 8 O, Th3 shares edges with 7 Ce and 5 Th.", "The magnetic order is undecided, since the lowest states are too close to rank with confidence.", "Occupations of the f shells' natural orbitals, out of 1 for each spin, with U = 1 eV on Ce: Ce1, majority 0.73, 0.07, 0.03 × 2, 0.02 × 2, 0.01 and minority 0.05, 0.03, 0.02 × 3, 0.01 × 2; Ce2, majority 0.71, 0.07, 0.03 × 2, 0.02 × 3 and minority 0.05, 0.02 × 5, 0.01; Ce3, majority 0.50, 0.09, 0.05, 0.03 × 3, 0.01 and minority 0.08, 0.04, 0.03 × 3, 0.02, 0.01.", "The crystal comes out as a metal with its U, which suits insulators: a U favours moments, and an order of charges or orbitals that would open a gap can be missed."]}, "run_times": {"relaxation_and_ground_state": ["The learned potential PET-MAD, first guess at the structure, which DFT may not use (17 atoms): 13 s on 4 vCPUs (AMD EPYC).", "r²SCAN+U single point, 4 runs (17 atoms): from 64 s (24 k-points, spin-polarised, light settings) to 3.9 min (120 k-points, light settings) on 4 vCPUs, summing to 9.9 min.", "r²SCAN+U single point, 33 runs (spin-polarised): from 28 s (17 atoms, 24 k-points, light settings) to 41 min (34 atoms, 60 k-points, light settings) on 16 vCPUs, summing to 2.7 h.", "r²SCAN+U search for the lowest filling of the orbitals, 2 runs (17 atoms, 12 k-points, spin-polarised, light settings): 47 to 70 s each on 4 vCPUs (Intel Xeon 6975P-C).", "r²SCAN+U relaxation (17 atoms, 144 k-points, spin-polarised, 8 steps): 21 min on 4 vCPUs (AMD EPYC).", "r²SCAN+U single point with band energies, 2 runs (17 atoms, 360 k-points, spin-polarised): 3.6 min (bands at 10 k-points) and 4.6 min (bands at 252 k-points) on 16 vCPUs (AMD EPYC).", "r²SCAN+U single point with band energies (17 atoms, 360 k-points, bands at 65 k-points, spin-polarised): 25 s on one H100 GPU.", "r²SCAN+U single point with density of states (17 atoms, 72 k-points, 576-point k-mesh for the density of states, spin-polarised): 2.5 min on 16 vCPUs (AMD EPYC).", "r²SCAN+U+SOC single point with density of states (17 atoms, 72 k-points, 576-point k-mesh for the density of states): 15 min on 32 vCPUs (AMD EPYC).", "Together these used 56 vCPU-hours and 25 s of an H100."]}}